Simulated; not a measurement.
{"formula": "Cd2OSe", "space_group": "I-42d", "property": "point defect", "of": {"defect": "interstitial Se"}, "method": {"name": "HSE06 supercell at one k-point, with the atoms held where r²SCAN left them after a search in PBEsol, and corrected for its size", "program": "VASP 6.6.1, with our DFT code for the band gap and the permittivities, and pydefect 0.10.1 for the correction", "known_error": "This sort of defect wasn't checked systematically, but donors' levels deeper than 0.1 eV were 0.3 eV from measured ones on average, and anion vacancies' 0.5 eV."}, "notes": ["Charges from +4 to −2 were calculated, in a supercell of 48 atoms whose images lie 10.4 Å apart. There, at one mean-value k-point, away from Γ, VASP relaxed 33 defect structures with PBEsol, and then, with r²SCAN, the best at each charge that the defect held. A relaxation stops, often at its first step in the second functional, once it is predicted to gain under 4 meV more in the first or 8 meV in the second, and that gain is counted. One that runs out of steps may have up to 50 meV left. The size correction (after Kumagai and Oba) uses a static permittivity of 12.2 to 12.7 by axis, from our DFT code's perturbation theory with r²SCAN. That functional gives this crystal a direct gap of only 0.29 eV, so the permittivity is a rough one, from a coarse k-mesh that avoids the points of high symmetry.", "VASP then ran HSE06 on six of the defect's structures and on the perfect cell, with the atoms held. Those are the states that were stable in r²SCAN or might become so, and the hybrid hasn't tested any other charge. The valence-band top is the perfect cell's highest level, moved by r²SCAN's step from its k-point to the true top, and the gap of 0.8 eV is HSE06's by our DFT code.", "Only its likeliest places were calculated, so a lower one may have been missed. Only the nearest neighbours are listed, so longer bonds may be left out.", "The remaining notes are on the crystal's structure and ground state.", "The gap of an oxide of Zn, Cd, In or tetravalent Sn in r²SCAN is often half the real one."], "caution": "Some of these results are doubtful; see the notes after them.", "values": {"host_band_gap_eV": 0.84, "stable_charges": [4, 2, 0], "further_charges_may_be_stable": true, "transition_levels": [{"charges": "+4/+2", "above_valence_band_eV": 0.04, "below_conduction_band_eV": 0.79}, {"charges": "+2/0", "above_valence_band_eV": 0.63, "below_conduction_band_eV": 0.21}]}, "structure": {"cell": {"a": 5.609, "c": 10.962}, "sites": [["Cd", "8d", 0.1815, 0.25, 0.125], ["O", "4a", 0, 0, 0], ["Se", "4b", 0, 0, 0.5]], "relaxed_in": "r²SCAN", "starting_structure": "a calculated one from the Alexandria database"}, "ground_state": {"method": "r²SCAN", "program": "our DFT code", "energy_above_hull_meV_per_atom": 84, "magnetic_order": "none"}, "notes_on_the_results": {"notes": ["As the Fermi level rises through the gap, the defect's charge goes from +4 to +2, then 0. (+4/+2) lies 0.04 eV above the valence-band top and 0.79 eV below the conduction-band bottom. It takes more than one electron at once (negative U), and there the charge +3 lies 0.54 eV higher. (+2/0) lies 0.63 eV above the valence-band top and 0.21 eV below the conduction-band bottom. It takes more than one electron at once, but there the charge +1 lies 0.06 eV higher, so near that a negative U isn't shown. No negative state was found to be stable in the gap.", "Counting from the valence-band top, the study from r²SCAN's energies, in the same gap, has (+4/+2) at 0.02 eV; (+2/0) at 0.66 eV.", "At a charge of 0, it has 1 O at 1.84 Å, and one O atom has moved 1.2 Å away from it. At a charge of +2, it has 2 Se at 2.36 Å, 1 Cd at 2.77 Å and 1 O at 2.84 Å, and one Cd atom has moved 1.7 Å away from it. At a charge of +4, it has 2 Se at 2.34 to 2.38 Å and 1 Cd at 2.81 Å, and one Se atom has moved 1.3 Å away from it.", "At a charge of +1, HSE06 leaves a force of 0.8 eV/Å, net of any in the perfect cell, on an atom of a localised state that misses being stable by 0.06 eV, so that state might gain up to some tenths of an eV by relaxing.", "At a charge of +4 at least one starting structure didn't settle, or rearranged the whole cell, and is left out. That near the valence-band top, and at so high a charge, (+4/+2) may not lie in the gap at all, given the error of the correction for the cell's size. The search stops at a charge of +4, though the defect has more electrons to lose. So a level may be missing where the Fermi level is low."]}, "run_times": {"this_property": ["Our DFT code, r²SCAN single point (8 atoms, 75 k-points): 8 s on 4 vCPUs (Intel Xeon Platinum 8375C).", "Our DFT code, HSE06 single point (8 atoms, 5×5×5 k-mesh): 34 s on 16 vCPUs (AMD EPYC).", "Our DFT code, HSE06 single point with band energies (8 atoms, 5×5×5 k-mesh, bands at 3 k-points): 47 s on 16 vCPUs (AMD EPYC).", "Our DFT code, r²SCAN single point with band energies (8 atoms, 5×5×5 k-mesh, bands at 4 k-points): 7 s on 4 vCPUs (AMD EPYC).", "Our DFT code, r²SCAN DFPT permittivity and Born charges with their ground state (8 atoms, 75 k-points): 7.1 min on 4 vCPUs (Intel Xeon 6975P-C).", "Our DFT code, r²SCAN DFPT Γ-point phonons with their ground state (8 atoms, 75 k-points): 57 min on 4 vCPUs (Intel Xeon Platinum 8375C).", "pydefect, finite-size charge corrections, 37 runs: 2 to 4 s each on 4 vCPUs, summing to 86 s.", "Its runs, timed or not, include those on the perfect crystal, and the semilocal search for the defect's structures."]}}